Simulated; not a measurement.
{"formula": "MnVS3", "space_group": "P2_1/m", "property": "lattice thermal conductivity", "of": {"temperature_K": 600}, "method": {"name": "the phonons' Boltzmann equation by relaxation times, with three-phonon and isotope scattering but none by electrons or spins, and wave-like tunnelling between branches, on forces from r²SCAN", "program": "The DFT code and phono3py 4.13, with our own scripts for the force constants", "known_error": "In our tests near 300 K, some in PBEsol, crystals that were too anharmonic for this method or had imaginary modes came out at 0.3 to 4 times the measured value."}, "notes": ["The crystal is taken as perfectly ordered, and any mixing of its elements on one kind of site, as in a solid solution, would usually lower the conductivity, and greatly if their masses differ widely.", "The forces are those of the antiferromagnetic state that was calculated, at 0 K. Heat that the spins carry is left out, and so is their scattering of phonons. That scattering would lower the lattice's part, above all where the spins are disordered. In r²SCAN the crystal has no gap, or one of under 0.1 eV. Heat that electrons carry, which is most of a good metal's, is left out, and so is their scattering of phonons. In our test, InAs, InSb and black phosphorus, whose calculated gaps are under 0.1 eV, came within 13% of their measured conductivities. Cu, TiC and θ-TaN came within 15% of the lattice's part in published calculations that have that scattering, but W was 4 times as high. Al was about 2 to 3.5 times as high as published even without it. TiN, HfN, TaC and NbC, which were checked for their high values, were 4 to 9 times as high as published lattice parts.", "An element's sites are numbered in the order in which the structure lists them.", "The supercells' electrons are smeared by 0.2 eV, which weakens any anomaly that comes from the Fermi surface.", "Wavevectors q are in the reciprocal axes of the conventional cell.", "The remaining notes are on the crystal's structure and ground state.", "Without a U, r²SCAN can turn an insulating sulfide or selenide with moments into a metal, as r²SCAN did GaV₄S₈ in our tests, though most such metals had no gap in HSE06 either.", "r²SCAN can give a metal moments that are too large, or that the real one lacks, and can choose the wrong order."], "caution": "Some of these results are doubtful; see the notes after them.", "structure": {"cell": {"a": 6.057, "b": 3.519, "c": 8.457, "beta": 102.9}, "sites": [["Mn", "2e", 0.2234, 0.25, 0.4828], ["V", "2e", 0.3869, 0.25, 0.8535], ["S", "2e", 0.5291, 0.25, 0.3377], ["S", "2e", 0.7487, 0.25, 1.0046], ["S", "2e", 0.996, 0.25, 0.6733]], "relaxed_in": "r²SCAN", "starting_structure": "a calculated one from the Alexandria database"}, "values": {"conductivity_W_per_m_K": null}, "ground_state": {"method": "r²SCAN", "program": "dft", "energy_above_hull_meV_per_atom": 39, "magnetic_order": "antiferromagnetic"}, "notes_on_the_results": {"notes": ["The conductivity isn't settled, since the fitted force constants give imaginary phonons, among them one of 19i cm⁻¹ at q = (1/6, 0, 1/12) (in the Brillouin zone of P2_1/m), moving the atoms mostly along b, with 50% of its kinetic energy on S (19% on S1 and 18% on S2), 29% on V and 21% on Mn, so the crystal may be unstable at 0 K in this method, though the error from the fit or the k-points can be as large in a soft mode.", "With the imaginary modes simply left out, phono3py gives 1.7 W/(m K) at 600 K, as a mean over directions, with principal values from 1.2 to 2.0. That is by relaxation times and tunnelling, and without four-phonon scattering. It may be far off, and counts as no value. In our test in DFT, five real crystals with modes of up to 110i cm⁻¹ came out at 0.3 to 1.9 times their measured conductivities.", "Its harmonic spectrum, by frozen waves, leaves it unsettled whether any mode is imaginary. The lowest came out at 26i cm⁻¹ at q = (1/5, 0, 1/5)."]}, "run_times": {"this_property": ["Drawing of randomly displaced supercells: 2 s on 4 vCPUs (AMD EPYC).", "r²SCAN single point, 74 runs (spin-polarised): from 60 s (60 atoms, 24 k-points) to 3.3 min (100 atoms, 24 k-points) on 16 vCPUs (AMD EPYC), summing to 2.4 h.", "phono3py, harmonic phonons, after a fit of force constants to given forces (10 atoms, 945 q-points): 65 s on 16 vCPUs (AMD EPYC).", "phono3py, phonon Boltzmann transport by relaxation times with three-phonon scattering, after a fit of force constants to given forces (10 atoms, 945 q-points): 4.2 min on 16 vCPUs (AMD EPYC).", "Together these used 39 vCPU-hours."]}}